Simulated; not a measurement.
{"formula": "LaTaS4", "space_group": "I4_1/amd", "property": "Seebeck coefficient against doping and temperature", "of": {"carriers": "holes"}, "method": {"name": "Boltzmann equation at a constant relaxation time, on HSE06's bands with spin–orbit coupling, as our own script fitted them to its levels and r²SCAN's", "program": "The DFT code and BoltzTraP2 26.3.1", "known_error": "In our only tests with gaps over 1 eV in r²SCAN, on three oxides and TiCoSb, whose gaps reach 2.2 eV, it fell short of all 14 measured coefficients, typically by a third."}, "notes": ["BoltzTraP2 interpolated the bands from 79 k-points that symmetry leaves distinct, and misses further points near the edges by about 2 meV.", "Each mass is that of one parabolic band with as many holes and the same conductivity or Seebeck coefficient.", "The values without an axis are for grains of all orientations side by side.", "While one sign of carrier conducts, the coefficient depends on how the relaxation time changes with energy, and not on its length. The second set of values has scattering in proportion to the density of states, which in doped crystals missed measurements by more, nearly always falling short, and sometimes had the wrong sign.", "The highest power factor is sought among the dopings of 10¹⁷ to 10²¹ per cm³ that give the coefficient the carriers' own sign, and leave the Fermi level within 0.5 eV of the gap.", "Doping only moves the Fermi level in the static crystal's bands, which is crude at 10²¹ per cm³. Phonon drag and polarons are left out, and whether the crystal can be so doped or so heated isn't calculated.", "The remaining notes are on the crystal's structure and ground state.", "The gap in r²SCAN+rVV10 is typically 20 to 30% too narrow, by our tests."], "structure": {"origin_choice": 2, "cell": {"a": 9.308, "c": 7.774}, "sites": [["La", "4a", 0, 0.75, 0.125], ["Ta", "4b", 0, 0.25, 0.375], ["S", "16h", 0, 0.0616, 0.1924]], "relaxed_in": "r²SCAN+rVV10", "starting_structure": "a calculated one from the Alexandria database"}, "values": {"net_doping_per_cm3": [1e+18, 1e+19, 1e+20, 1e+21], "seebeck_coefficient_microvolt_per_K": {"300 K": [607, 409, 220, 72], "600 K": [695, 497, 301, 118], "900 K": [741, 542, 345, 156]}, "seebeck_coefficient_with_scattering_by_density_of_states_microvolt_per_K": {"300 K": [542, 346, 162, 51], "600 K": [645, 447, 254, 95], "900 K": [699, 501, 305, 125]}, "seebeck_coefficient_by_axis_microvolt_per_K": {"a": {"300 K": [608, 410, 220, 63], "600 K": [688, 490, 294, 110], "900 K": [736, 538, 341, 154]}, "c": {"300 K": [606, 408, 221, 86], "600 K": [705, 507, 311, 129], "900 K": [747, 549, 351, 158]}}, "conductivity_over_relaxation_time_1e18_per_ohm_m_s": {"300 K": [0.018, 0.18, 1.8, 15], "600 K": [0.016, 0.16, 1.6, 14], "900 K": [0.014, 0.14, 1.4, 13]}, "conductivity_over_relaxation_time_by_axis_1e18_per_ohm_m_s": {"a": {"300 K": [0.017, 0.17, 1.7, 13], "600 K": [0.014, 0.14, 1.4, 12], "900 K": [0.012, 0.12, 1.2, 11]}, "c": {"300 K": [0.021, 0.21, 2.0, 19], "600 K": [0.019, 0.19, 1.9, 18], "900 K": [0.018, 0.18, 1.8, 17]}}, "fermi_level_below_the_valence_band_top_eV": {"300 K": [-0.12, -0.06, 0.01, 0.13], "600 K": [-0.29, -0.17, -0.05, 0.11], "900 K": [-0.49, -0.31, -0.13, 0.09]}, "conductivity_mass_in_electron_masses": {"300 K": [1.5, 1.5, 1.6, 1.9], "600 K": [1.8, 1.8, 1.8, 2.0], "900 K": [2.0, 2.0, 2.0, 2.2]}, "seebeck_mass_in_electron_masses": {"300 K": [2.4, 2.4, 2.5, 2.5], "600 K": [2.4, 2.4, 2.4, 2.2], "900 K": [2.3, 2.3, 2.3, 2.2]}, "highest_power_factor_over_relaxation_time_1e10_W_per_m_K2_s": {"300 K": 10, "600 K": 21, "900 K": 31}, "doping_at_that_power_factor_per_cm3": {"300 K": 3e+20, "600 K": 5e+20, "900 K": 8e+20}, "seebeck_coefficient_at_that_power_factor_microvolt_per_K": {"300 K": 138, "600 K": 167, "900 K": 171}, "gap_of_these_bands_eV": 2.49}, "ground_state": {"method": "r²SCAN+rVV10", "program": "dft", "energy_above_hull_meV_per_atom": 68, "magnetic_order": "none"}, "notes_on_the_results": {"notes": ["The bands are r²SCAN's, corrected by a fit to HSE06's own levels at 36 k-points. Near the edges the fit misses a point that is left out of it by about 7 meV, on average.", "The bands have a gap of 2.49 eV, against a gap of 1.97 eV in r²SCAN with spin–orbit coupling. HSE06 places f bands only roughly, so these results would be unreliable if the narrow f bands of La lay near a band edge, which this calculation doesn't tell.", "Within 0.3 eV of their top, the valence bands have maxima at a point near k = (0.02, 0, 0.35) (2 valleys). Here k is in the reciprocal axes of the conventional cell. Valleys with a barrier of under 15 meV between them count as one."]}, "run_times": {"this_property": ["r²SCAN single point, 2 runs (12 atoms): 6 s (3×3×3 k-mesh) and 9 s (5×5×5 k-mesh) on 4 vCPUs (AMD EPYC).", "r²SCAN single point with band energies, 2 runs (12 atoms, 3×3×3 k-mesh): 9 s (bands at 9 k-points) and 11 s (bands at 37 k-points) on 4 vCPUs (AMD EPYC).", "r²SCAN+SOC single point with band energies, 4 runs (12 atoms, 3×3×3 k-mesh): from 6 s (bands at 18 k-points) to 20 s (bands at 81 k-points) on 16 vCPUs (AMD EPYC), summing to 40 s.", "r²SCAN+SOC single point with band energies (12 atoms, 3×3×3 k-mesh, bands at 4 k-points): 11 s on 4 vCPUs (AMD EPYC).", "Gaussian-process model of a hybrid's correction to the bands, 3 runs: 1 to 2 s each on 4 vCPUs (AMD EPYC), summing to 4 s.", "HSE06+SOC single point with band energies, 2 runs (12 atoms, 3×3×3 k-mesh, light settings): 81 s (bands at 12 k-points) and 2.6 min (bands at 18 k-points) on 16 vCPUs (AMD EPYC).", "BoltzTraP2, band interpolation and Boltzmann transport (12 atoms, 11 bands, 79 irreducible k-points): 5 s on 4 vCPUs (AMD EPYC).", "BoltzTraP2, band interpolation and search for valleys (12 atoms, 11 bands, 79 irreducible k-points): 3 s on 4 vCPUs (AMD EPYC).", "Together these used 77 vCPU-minutes."]}}